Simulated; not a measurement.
{"formula": "Mg3CdTe4", "space_group": "P-4m2", "property": "point defect", "of": {"defect": "Cd on Mg's site", "site": ["Mg", "2f", 0.5, 0.5, 0.2484]}, "method": {"name": "HSE06 supercell at one k-point, with the atoms held where r²SCAN+rVV10 left them after a search in PBEsol, and corrected for its size", "program": "VASP 6.6.1, with our DFT code for the band gap and the permittivities, and pydefect 0.10.1 for the correction", "known_error": "This sort of defect wasn't checked systematically, but donors' levels deeper than 0.1 eV were 0.3 eV from measured ones on average, and anion vacancies' 0.5 eV."}, "notes": ["Charges from +2 to −2 were calculated, in a supercell of 48 atoms whose images lie 10.2 Å apart. There, at one mean-value k-point, away from Γ, VASP relaxed 17 defect structures with PBEsol, and then, with r²SCAN+rVV10, the best at each charge that the defect held. A relaxation stops, often at its first step in the second functional, once it is predicted to gain under 4 meV more in the first or 8 meV in the second, and that gain is counted. One that runs out of steps may have up to 50 meV left. The size correction (after Kumagai and Oba) uses a static permittivity of 7.8 to 7.9 by axis. Of two sites it is on the one that is lowest at a charge of 0, by 0.01 eV in PBEsol. Its other charges were started only there, and on another site its levels may differ.", "An electron that might trap itself beside it wasn't sought. Only the nearest neighbours are listed, so longer bonds may be left out.", "The remaining notes are on the crystal's structure and ground state.", "The gap in r²SCAN+rVV10 is typically 20 to 30% too narrow, by our tests.", "With spin–orbit coupling a gap in r²SCAN+rVV10 is usually too narrow, so it needn't be nearer the real one than the gap without."], "caution": "Some of these results are doubtful; see the notes after them.", "structure": {"cell": {"a": 4.571, "c": 12.894}, "sites": [["Mg", "1a", 0, 0, 0], ["Mg", "2f", 0.5, 0.5, 0.2484], ["Cd", "1d", 0, 0, 0.5], ["Te", "2g", 0, 0.5, 0.1243], ["Te", "2g", 0, 0.5, 0.6285]], "relaxed_in": "r²SCAN+rVV10", "starting_structure": "a calculated one, made by putting other elements into a structure from the Materials Project or the Crystallography Open Database and relaxing it with the learned potential PET-OMat"}, "values": {"host_band_gap_eV": 2.77, "stable_charges": [0], "transition_levels": []}, "ground_state": {"method": "r²SCAN+rVV10", "program": "our DFT code", "energy_above_hull_meV_per_atom": 2, "magnetic_order": "none"}, "notes_on_the_results": {"notes": ["VASP then ran HSE06 on one of the defect's structures and on the perfect cell, with the atoms held. Those are the states that were stable in r²SCAN or might become so, and the hybrid hasn't tested any other charge. The valence-band top is the perfect cell's highest level, moved by r²SCAN's step from its k-point to the true top, and the gap of 2.8 eV is HSE06's by our DFT code. These values leave out spin–orbit coupling, which narrows the ground state's gap by 0.25 eV.", "The defect is neutral at every Fermi level, with no level found in the gap. No positive state was found to be stable in the gap. No negative state was found to be stable in the gap.", "Counting from the valence-band top, the study from r²SCAN+rVV10's energies, in the same gap, has no level in the gap.", "At a charge of 0, it has 4 Te at 2.81 Å, where Mg had 4 Te at 2.79 Å.", "HSE06 often makes so wide a gap too narrow, by a few tenths of an eV or, in the widest, by over 2 eV, so levels may lie further from one edge or both than is given, and one just inside the true gap may be missed."]}, "run_times": {"this_property": ["Our DFT code, r²SCAN single point, 2 runs (8 atoms): 7 s (32 k-points) and 13 s (128 k-points) on 4 vCPUs (Intel Xeon).", "Our DFT code, r²SCAN single point with band energies, 3 runs (8 atoms): from 9 s (32 k-points, bands at 3 k-points) to 15 s (147 k-points, bands at 4 k-points) on 4 vCPUs, summing to 38 s.", "Our DFT code, HSE06 single point with band energies (8 atoms, 36 k-points, bands at 2 k-points): 54 s on 16 vCPUs (AMD EPYC).", "Our DFT code, r²SCAN DFPT Γ-point phonons, permittivity and Born charges with their ground state (8 atoms, 72 k-points, further k-points of its own for the field's response): 49 s on 16 vCPUs (AMD EPYC).", "pydefect, finite-size charge corrections, 19 runs: 2 to 3 s each on 4 vCPUs (AMD EPYC), summing to 39 s.", "Its runs, timed or not, include those on the perfect crystal, and the semilocal search for the defect's structures."]}}